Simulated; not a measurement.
{"step": "Ti(CH3)Cl3* → Ti(CH2)Cl3* + H*", "face": "Ti₅Si₃(0001)", "about": "Part of a network of reactions for the thermal atomic layer deposition of Ti5Si3 on itself. The slab was cut from the crystal at rev-vdW-DF2's lattice (a = 7.444, c = 5.105 Å), and is 7.7 Å thick, with its lowest 53% of atoms held and Si and Ti outermost. In rev-vdW-DF2 it had the lowest surface energy of 13 endings of 3 low-index faces that aren't polar, each in its smallest cell, at chemical potentials midway between those of the film's equilibria with its two neighbouring solids. It's a magnet in rev-vdW-DF2, with up to 0.3 μB on an atom, and the learned potentials that proposed its structures take no spin. In rev-vdW-DF2's tests of this slab with Cl, CO and an adatom, a finer k-mesh than the energies' moved an energy of adsorption by up to 0.005 eV (0.2%), and more held layers by 0.08 eV (3.8%), where the percentages are of those energies' mean size. The moments lie in the slab's held underside, and the calculated crystal has none. They vary by a few μB a cell with the method and the k-mesh, at little cost in energy. r²SCAN+rVV10 would make the clean slab a stronger magnet, and 10 meV an atom lower than without spin, but that state isn't used.", "method": "Plane-wave PAW DFT in our DFT code. rev-vdW-DF2 made the structures and vibrations, from starts that learned potentials proposed, and r²SCAN+rVV10, optB88-vdW and RPBE are single points on those structures. optB88-vdW is close kin to rev-vdW-DF2, so their agreement shows little, and RPBE has no dispersion, so it binds large fragments too weakly. A star marks what is adsorbed. Each fragment is alone in its cell on a clean face, where a film that grows is crowded and rough. Energies are electronic, with no zero-point energy unless they say so. The slab is Ti54Si36, with its lowest 48 atoms held, in a cell of 1.44 nm² by 25 Å, with a dipole correction. Its k-mesh is 2×2 shifted for structures and 3×3 shifted for energies, which are extrapolated from a Gaussian smearing of 0.2 eV. Each energy had a search for lower electronic states. rev-vdW-DF2's also tested for a magnet, and the other methods have spin only where it found one. Wavenumbers are with the slab held still, so by the reduced mass the stretch of a bond to one of its atoms is too low, by up to about half where that atom is much the lighter. Reactants and products are each at their lowest found, and apart, from runs that aren't among those timed here. For a metal complex that any cycle doses, a whole silane, H2, O2, O3 and N2O, that is only among the forms in which it lands from the gas. Free molecules and solids were relaxed in rev-vdW-DF2 too, in cells and meshes of their own, and each method has one cutoff for them and the slab. Atoms count as bonded within 1.22 times the sum of their covalent radii plus 0.1 Å, and hollows of different stacking aren't told apart.", "search": "The learned potential PET-MAD began 18 scans and 40 guesses with the bonds half made, and refined the lowest, which it also tried at 24 other places. Another learned potential climbed from 32 copies of the lowest tops. DFT tried 3 of the lowest paths, and a lower one may exist. Moves between sites and conformers are taken to be faster than the step. One calculator jumped between all these structures, which is the likely cause of any warning on its trajectory's energy.", "known_errors": ["Against 15 barriers of small molecules on Ru, Rh, Ir and NiAl, derived from measurements (three are those of functionals that match molecular beams, one of them RPBE), the mean absolute error was 0.41 eV (46% of the mean size) in rev-vdW-DF2, 0.50 (55%) in r²SCAN+rVV10, 0.35 (39%) in optB88-vdW and 0.16 (18%) in RPBE. On average rev-vdW-DF2 put the 7 from the gas 0.56 eV (77%) too low, the 5 splittings on the surface 0.29 eV (31%) too low and the 3 recombinations 0.28 eV (22%) too high. In rev-vdW-DF2, 29 differences between them of over 0.2 eV (0.87 on average) were 58% off, and 86% had the right sign. So rev-vdW-DF2 missed our pass mark (0.2 eV and 25%, with differences under 50% off and 85% right in sign). RPBE met it. Trends between faces are barely tested. No measured case had a halogen, a precursor or a large ligand, or was on Mo or a silicide.", "In all 26 whole reactions that were checked against tabulated enthalpies (of metal halides, carbonyls and RuO₄), all four methods put the way from the gaseous precursor to the film too far uphill, by a mean 1.6 to 1.9 eV a molecule (47% to 57% of the mean size). Their spread doesn't show this error, and how it's shared among the steps is unknown.", "A random 162 steps were searched again on PET-MAD alone, about three times as hard and from another seed. In rev-vdW-DF2 its top was over 0.1 eV lower (about 14% of a typical barrier) in 24, and that much higher in 11. Only 10 of the lower ones were converged saddles that lead to the products, and those were at most 0.5 eV lower.", "As a test of the program alone, VASP made r²SCAN+rVV10 single points on the same structures for 1099 steps of smaller fragments without spin. Its barriers differed from our DFT code's by a mean 0.004 eV (0.6% of their mean size), and by at most 0.03."], "outcome": "The top is a saddle that was converged on DFT's forces, with a negative curvature along its mode. DFT relaxations from its two sides gave the structures before and after it. Those could stop at 0.05 eV/Å, so either may be a shelf and no true minimum.", "top_above_the_reactants_eV": {"rev-vdW-DF2": 0.4, "r²SCAN+rVV10": 0.48, "optB88-vdW": 0.49, "RPBE": 0.86, "range": "0.46 eV, 83% of their mean size (0.09 eV without RPBE)"}, "top_above_the_free_molecule_eV": {"rev-vdW-DF2": -2.47, "r²SCAN+rVV10": -2.52, "optB88-vdW": -2.34, "RPBE": -0.52, "range": "2.00 eV, 102% of their mean size (0.18 eV without RPBE)", "signs": "agree"}, "reaction_energy_eV": {"rev-vdW-DF2": -1.27, "r²SCAN+rVV10": -1.3, "optB88-vdW": -1.22, "RPBE": -0.76, "range": "0.54 eV, 47% of their mean size (0.08 eV without RPBE)", "signs": "agree"}, "rates": {"about": "By transition-state theory, at kT/h over the highest in free energy of the top and the two sides, with no tunnelling, diffusion or count of equivalent paths. Where two fragments meet, a constant is per site, and is to be multiplied by both coverages. The adsorbate's atoms vibrate harmonically on a rigid slab, with imaginary modes and those under 50 cm⁻¹ raised to that, which understates the entropy of what is loosely bound.", "°C": [200, 300, 400], "forward": {"rev-vdW-DF2_zero_point_change_to_the_top_eV": -0.19, "rev-vdW-DF2_prefactor_over_the_top_at_300_°C_per_s": "1.1e+12", "log10_rate_constant_per_s": {"rev-vdW-DF2": [9.8, 10.2, 10.5], "r²SCAN+rVV10": [9.0, 9.5, 9.9], "optB88-vdW": [8.9, 9.5, 9.9], "RPBE": [4.9, 6.2, 7.1], "range": [4.9, 4.0, 3.4], "range_without_RPBE": [0.9, 0.7, 0.6]}}, "backward": {"rev-vdW-DF2_zero_point_change_to_the_top_eV": -0.03, "rev-vdW-DF2_prefactor_over_the_top_at_300_°C_per_s": "8.5e+12", "log10_rate_constant_per_s": {"rev-vdW-DF2": [-4.6, -1.5, 0.7], "r²SCAN+rVV10": [-5.8, -2.5, -0.2], "optB88-vdW": [-5.0, -1.8, 0.4], "RPBE": [-4.1, -1.1, 1.0], "range": [1.7, 1.4, 1.2], "range_without_RPBE": [1.2, 1.0, 0.9]}}, "from_the_gas": {"about": "Of an ideal gas that is trapped at every collision, and then either leaves or takes this step, on 15 sites a nm².", "collisions_per_site_and_s_at_10_Pa": [6200.0, 5600.0, 5200.0], "log10_chance_per_collision": {"rev-vdW-DF2": [0.0, 0.0, 0.0], "r²SCAN+rVV10": [0.0, 0.0, 0.0], "optB88-vdW": [0.0, 0.0, 0.0], "RPBE": [-0.1, -0.8, -1.5], "range": [0.1, 0.8, 1.5], "range_without_RPBE": [0.0, 0.0, 0.0]}}}, "in_rev-vdW-DF2": {"apart": {"Ti(CH3)Cl3*": "Ti to 3 Si and 4 Ti; Cl to 1 Ti (×3)", "Ti(CH2)Cl3*": "Ti to 1 Si and 2 Ti; C to 3 Ti; H to 2 Ti; Cl to 1 Ti (×3)", "H*": "H to 3 Ti"}, "along_the_path": {"before": {"eV_against_the_top_on_the_structures_mesh": -0.28, "parting_C2–H5_Å": 1.15, "bonded": "Ti to 1 Si and 2 Ti; C to 3 Ti; H to 1 Ti (×2); Cl to 1 Ti (×3)"}, "top": {"eV_against_the_top_on_the_structures_mesh": 0.0, "parting_C2–H5_Å": 1.56, "bonded": "Ti to 1 Si and 2 Ti; C to 3 Ti; H to 2 Ti; H to 1 Si and 2 Ti; Cl to 1 Ti (×3)"}, "after": {"eV_against_the_top_on_the_structures_mesh": -0.19, "parting_C2–H5_Å": 2.14, "bonded": "Ti to 1 Si and 2 Ti; C to 3 Ti; H to 2 Ti; H to 1 Si and 2 Ti; Cl to 1 Ti (×3)"}}, "at_the_top": {"bonds_to_the_slab_Å": {"Ti1–Si(s)": [2.44], "Ti1–Ti(s)": [2.81, 2.84], "C2–Ti(s)": [2.28, 2.29, 2.38], "H3–Ti(s)": [2.02, 2.08], "H5–Si(s)": [1.87], "H5–Ti(s)": [1.94, 1.95], "Cl6–Ti(s)": [2.45], "Cl7–Ti(s)": [2.56], "Cl8–Ti(s)": [2.55]}, "own_bonds_Å": {"Ti1–C2": 2.19, "C2–H3": 1.17, "C2–H4": 1.11, "Ti1–Cl6": 2.47, "Ti1–Cl7": 2.35, "Ti1–Cl8": 2.35}, "bader_charge_e": -1.66, "bader_charges_e": {"Ti1": 1.5, "C2": -0.92, "H3": -0.05, "H4": 0.04, "H5": -0.27, "Cl6": -0.67, "Cl7": -0.64, "Cl8": -0.64}, "work_function_eV": {"clean": 4.54, "with_it": 4.59}, "d_band_centre_of_the_bonded_atoms_when_clean_eV": 0.95, "moment_of_the_cell_μB": {"clean": 2.07, "with_it": 2.69}, "largest_move_of_a_slab_atom_Å": 0.44, "wavenumbers_cm-1": "917i 71 82 104 115 132 155 160 183 219 260 298 355 362 418 443 496 735 956 1116 1220 1297 2177 2866", "structure_Å": "Ti1 0.00 0.00 1.96; C2 -1.83 1.05 1.34; H3 -1.90 2.21 1.21; H4 -2.12 0.99 2.41; H5 -3.17 0.38 0.92; Cl6 2.09 -1.19 2.52; Cl7 -1.56 -1.69 2.44; Cl8 0.71 2.18 2.47; Ti(s) -1.93 -0.83 0.06; Ti(s) -0.22 2.09 0.09; Si(s) 0.55 -0.31 -0.39; Ti(s) -3.39 1.94 -0.23; Si(s) -4.50 -0.42 -0.13; Ti(s) 2.74 -1.58 0.18"}}, "doubts": ["Some of these results are doubtful; see the notes after them."], "notes_on_the_results": {"doubts": ["Ti(CH3)Cl3* has no spin in r²SCAN+rVV10, which would make the slab a stronger magnet. Its energy includes rev-vdW-DF2's change with spin less the clean slab's, of -0.03 eV.", "Ti(CH3)Cl3* had the program's warning on its electronic state: unconfirmed state.", "Ti(CH2)Cl3* has no spin in r²SCAN+rVV10, which would make the slab a stronger magnet. Its energy includes rev-vdW-DF2's change with spin less the clean slab's, of -0.02 eV.", "Ti(CH2)Cl3* had the program's warning on its electronic state: unconfirmed state.", "H* has no spin in r²SCAN+rVV10, which would make the slab a stronger magnet. Its energy includes rev-vdW-DF2's change with spin less the clean slab's, of -0.03 eV.", "H* had the program's warning on its electronic state: changed order, unconfirmed state.", "The top has no spin in r²SCAN+rVV10, which would make the slab a stronger magnet. Its energy includes rev-vdW-DF2's change with spin less the clean slab's, of -0.02 eV.", "The top had the program's warning on its electronic state: unconfirmed state.", "On PET-MAD the molecule broke as it landed in 39 of 112 tries, so it probably also has a faster way to split than this one."]}, "run_times": ["a search for a fragment's poses with the learned potential PET-MAD (98 atoms): 937 s on 16 vCPUs (Intel Xeon).", "a search for a step's saddles with the learned potential PET-MAD (98 atoms): 1,012 s on 16 vCPUs (AMD EPYC).", "rev-vdW-DF2 search for a saddle and its ends in our DFT code, with the learned potential PET-MAD choosing the steps, 2 runs (98 atoms): 1,304 to 2,572 s each on 16 vCPUs (AMD EPYC, Intel Xeon).", "rev-vdW-DF2 relaxation of a slab in our DFT code (90 atoms): 360 s on 16 vCPUs (AMD EPYC).", "rev-vdW-DF2 single point on a slab in our DFT code, with a search for lower electronic states, 5 runs (90 to 98 atoms): 38 to 9,352 s each on 16 vCPUs (AMD EPYC, Intel Xeon).", "r²SCAN+rVV10 single point on a slab in our DFT code, with a search for lower electronic states, 2 runs (90 to 98 atoms): 189 to 334 s each on 16 vCPUs (AMD EPYC, Intel Xeon).", "optB88-vdW single point on a slab in our DFT code, with a search for lower electronic states, 2 runs (90 to 98 atoms): 889 to 1,068 s each on 16 vCPUs (AMD EPYC, Intel Xeon).", "RPBE single point on a slab in our DFT code, with a search for lower electronic states, 2 runs (90 to 98 atoms): 745 to 1,175 s each on 16 vCPUs (AMD EPYC).", "searches for saddles and their ends with a learned potential, and not DFT (98 atoms): 19 s on one shared H100.", "rev-vdW-DF2 force constants of an adsorbate by finite differences in our DFT code, 2 runs (98 atoms): 1,003 to 1,201 s each on 16 vCPUs (AMD EPYC)."]}